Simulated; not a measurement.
{"formula": "CaPtCuGa2", "space_group": "I-4m2", "property": "orbital make-up of the electronic states", "method": {"name": "r²SCAN, with Löwdin's projections of the states", "program": "our DFT code", "known_error": "In our tests on 61 crystals, our DFT code and VASP agreed within 0.05 eV on a centre and 1 point on a share nine times in ten, but another choice of orbitals often changes a share by 10 to 60% of itself, and typically moves a centre by 0.1 eV, or by 0.3 for an early metal's d and 0.7 for a metal's p."}, "notes": ["Our DFT code projects the states on free atoms' orbitals, made orthogonal by Löwdin's method, and our own script averages over energy, so counts and shares are approximate.", "A shell's centre is the mean energy of the middle 80% of its filled states, over all its element's atoms, and its marks are the means around their 10% and 90% points. Its count includes its share of the bonds, so a formally empty shell has one too.", "Energies are from the Fermi level, and states are counted down to −12 eV, or −17 for Ga 4s and Ga 4p. A shell may have gaps between its marks, so its centre is a mean and needn't be a level. Weight in a distant band can pull a mark far out, and the centre too.", "Densities of states are of both spins, and are converged to about 5%, except beside narrow peaks and in dips. Those at the Fermi level are averaged over about 0.1 eV, so beside a steep edge they take in its tail.", "The rest of the states lies in shells that aren't named, such as most elements' outer s, or in no orbital, as between the atoms. Most metals' empty p shells aren't projected on, so their neighbours' counts and shares take in part of that weight.", "The empty d shell of Ca is projected on for the shares, and not for the counts.", "The d shell of Ca is wide enough to take in part of the neighbours' states, so its weight at the Fermi level can be too high.", "These states are calculated without spin–orbit coupling, which would split Pt 5d."], "structure": {"cell": {"a": 4.19, "c": 10.368}, "sites": [["Ca", "2a", 0, 0, 0], ["Pt", "2c", 0, 0.5, 0.25], ["Cu", "2d", 0, 0.5, 0.75], ["Ga", "4e", 0, 0, 0.377]], "relaxed_in": "r²SCAN", "starting_structure": "a calculated one from the Alexandria database"}, "values": {"filled_shells": {"Pt 5d": {"electrons_per_atom": 9.1, "centre_eV": -3.62, "lower_mark_eV": -5.2, "upper_mark_eV": -1.9}, "Cu 3d": {"electrons_per_atom": 9.7, "centre_eV": -3.19, "lower_mark_eV": -4.2, "upper_mark_eV": -2.5}, "Ga 4s": {"electrons_per_atom": 1.3, "centre_eV": -6.84, "lower_mark_eV": -9.0, "upper_mark_eV": -1.7}, "Ga 4p": {"electrons_per_atom": 2.6, "centre_eV": -3.0, "lower_mark_eV": -6.4, "upper_mark_eV": -0.4}}, "states_at_the_fermi_level_per_eV_per_atom": 0.46, "mean_states_per_eV_per_atom_in_ranges_from_the_fermi_level": {"−1.5 to 0 eV": 0.44, "−0.3 to 0 eV": 0.45, "0 to 0.3 eV": 0.45, "0 to 1.5 eV": 0.4}, "shares_at_the_fermi_level_percent": {"Ga 4p": 45, "Ca 3d": 18, "Pt 5d": 15, "Cu 3d": 6, "Ga 4s": 5, "the rest": 11}, "states_at_the_fermi_level_per_eV_per_atom_of_its_element": {"Ca 3d": 0.41, "Pt 5d": 0.35, "Cu 3d": 0.13, "Ga 4s": 0.055, "Ga 4p": 0.52}}, "ground_state": {"method": "r²SCAN", "program": "our DFT code", "energy_above_hull_meV_per_atom": 70, "magnetic_order": "none"}, "notes_on_the_results": {"notes": ["Within 1.5 eV of the Fermi level the density of states, per eV and atom and averaged over about 0.1 eV, is highest (0.66) at −1.00 eV. It stays above half of that from −1.18 to +1.38 eV. Within 1.5 eV of the Fermi level it is lowest (0.15) at the lower end of that range."]}, "run_times": {"this_property": ["Our DFT code, r²SCAN single point with density of states, 2 runs (5 atoms, 9×9×9 k-mesh, 17×17×17 k-mesh for the density of states): 1.8 to 1.9 min each on 4 vCPUs (Intel Xeon).", "Of these, the runs added for the analysis of the shells (methods run: r²SCAN) used 7.4 vCPU-minutes.", "Of these, the runs added for the analysis of the Fermi level (methods run: r²SCAN) used 7.2 vCPU-minutes.", "A calculation may also rest on runs that weren't added for it."]}}